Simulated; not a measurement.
{"material": "amorphous B₄₅C₃₇H₁₈ at 2.397 g/cm³", "nominal_atomic_percent": {"B": 45.0, "C": 37.0, "H": 18.0}, "how_its_cells_were_made": "Learned potentials (NEPs) cooled 6 melts of about 111 atoms (starting temperature 3600 to 3900 K) at 130 to 530 K/ps, at the stated density. Of several coolings of each, the amorphous one of lowest energy was annealed by the learned potential PET-MAD. The amorphous ones were 6 from NEP89. VASP, in r²SCAN+rVV10 without spin, then relaxed each glass's atoms at 0 K. Springs hindered gas molecules from forming while it was hot, and where there is Si they also hinder any O from bonding to C or H. The density is an input. So fast a quench leaves far more dangling bonds than a real film has, and the composition may really crystallise or unmix.", "cell": "Number 2 of 6. One cell's values scatter about the glass's.", "atoms_in_the_cell": {"B": 50, "C": 41, "H": 20}, "structure": {"method": "A learned potential's quench, last relaxed in r²SCAN+rVV10 by our DFT code.", "cubic_cell_side_angstrom": 9.002, "positions_angstrom": {"B": [[5.1, 6.65, 5.79], [7.52, 4.65, 6.91], [5.39, 6.77, 2.68], [8.25, 7.76, 2.56], [0.79, 4.89, 1.85], [6.53, 3.23, 6.68], [8.17, 3.1, 7.47], [4.46, 2.72, 6.41], [5.0, 3.47, 4.94], [3.43, 6.05, 0.76], [6.92, 3.64, 2.51], [7.62, 6.37, 6.07], [8.47, 4.57, 4.3], [7.67, 8.53, 8.06], [1.17, 6.33, 4.29], [2.21, 2.06, 6.89], [8.34, 7.95, 6.68], [1.98, 7.2, 7.99], [0.63, 6.17, 6.0], [3.07, 4.58, 8.88], [2.91, 6.32, 4.08], [6.02, 6.08, 8.34], [1.82, 6.3, 1.64], [4.62, 0.5, 2.53], [7.75, 6.77, 7.91], [3.25, 0.36, 7.15], [1.32, 0.95, 3.0], [6.56, 2.68, 4.95], [8.87, 5.74, 8.52], [7.4, 6.21, 2.52], [6.19, 4.55, 4.07], [3.39, 1.44, 4.69], [6.81, 7.91, 1.5], [0.43, 6.49, 2.65], [3.62, 5.88, 7.89], [5.97, 5.36, 0.89], [7.36, 1.72, 6.23], [1.79, 3.25, 1.55], [5.69, 4.63, 7.37], [3.79, 4.74, 2.6], [2.48, 4.76, 1.54], [2.16, 4.93, 7.49], [0.34, 7.87, 5.19], [0.28, 3.77, 6.21], [4.81, 3.68, 3.28], [2.1, 3.32, 8.09], [1.97, 1.66, 8.65], [8.18, 2.19, 4.6], [7.27, 8.2, 5.14], [4.87, 2.32, 1.29]], "C": [[0.94, 1.32, 6.22], [3.54, 1.51, 6.2], [8.27, 8.96, 1.53], [8.66, 0.96, 3.73], [4.98, 5.96, 7.14], [1.07, 6.01, 7.53], [6.37, 6.09, 3.78], [1.98, 8.45, 7.13], [5.77, 2.65, 2.49], [8.86, 3.36, 8.9], [7.07, 0.16, 6.52], [2.4, 2.11, 2.38], [8.62, 4.65, 0.71], [1.07, 2.73, 0.24], [5.32, 8.23, 2.05], [3.87, 7.16, 4.98], [2.98, 0.67, 0.49], [5.28, 3.16, 7.63], [7.3, 4.87, 1.54], [2.38, 8.52, 1.19], [4.01, 0.14, 8.46], [6.49, 6.86, 5.11], [0.84, 8.82, 6.38], [0.5, 5.12, 3.42], [4.67, 0.92, 4.0], [5.69, 2.57, 8.96], [8.52, 5.1, 5.71], [8.35, 8.5, 4.04], [3.6, 1.49, 1.61], [2.2, 7.32, 0.55], [6.66, 7.48, 8.91], [7.53, 3.51, 3.91], [2.28, 2.06, 3.81], [1.9, 7.13, 3.07], [5.38, 2.22, 3.9], [8.44, 0.33, 0.1], [8.82, 2.25, 6.14], [4.68, 5.78, 1.69], [2.12, 8.56, 2.66], [1.8, 3.7, 6.54], [8.61, 1.12, 2.34]], "H": [[3.13, 6.88, 7.35], [8.51, 2.11, 1.91], [3.06, 8.82, 3.14], [4.94, 0.64, 8.55], [8.13, 1.36, 0.02], [6.22, 1.62, 8.83], [2.53, 3.91, 5.75], [1.31, 1.34, 5.21], [4.28, 7.9, 4.3], [3.19, 7.73, 5.64], [5.8, 8.03, 8.5], [6.51, 3.2, 0.3], [4.01, 3.88, 8.96], [6.02, 8.92, 6.68], [5.28, 0.27, 4.63], [3.18, 5.13, 3.82], [4.75, 8.01, 1.17], [4.15, 8.08, 8.62], [0.51, 0.37, 8.83], [1.68, 2.87, 4.21]]}}, "density": {"method": "It's an input.", "g_per_cm3": 2.4}, "pressure": {"method": "The static pressure at that density, in r²SCAN+rVV10 by our DFT code.", "known_error": "It was within 1.5 GPa of VASP's in 19 films. It depends on the quench, and isn't a prediction of a deposited film's stress.", "caution": "Some of these results are doubtful; see the notes after them.", "gpa": 11.1, "notes_on_the_results": {"caution": ["At this density the quenched network is strongly compressed, so the values below aren't those of a film that is free of stress."]}}, "thermal_conductivity": {"method": "Calculated by the harmonic theory of Allen and Feldman, in r²SCAN+rVV10 without spin, by our plane-wave PAW DFT code. That relaxed the cell's atoms again at its volume, to 0.003 eV/Å, and found its force constants by perturbation theory, at 500 eV and the k-point (¼, ¼, ¼). They were interpolated to 4×4×4 wavevectors. The long-ranged forces of the Born charges are left out in this cell, where the filled and empty levels at that k-point, which may be a defect's, lie within 0.5 eV, and the levels there are smeared by 0.05 eV. A mode's diffusivity sums its couplings to the others by the heat flux, and we gave that sum's delta function a Gaussian's standard deviation of 2.3 meV, which is four spacings of the lower half of the modes. The modes have Bose–Einstein statistics, and the structure is frozen at every temperature. Anharmonicity, the long free paths of sound waves, any electrons' heat and a film's interfaces are left out.", "known_error": "It failed its check, and can read far too low. For 17 films of silicon nitride, silicon and carbon at room temperature, it gave a median 0.7 of the measured value, and 0.4 to 1.0 for eight in ten. It told them apart no better than one constant does. Hydrogenated silicon came out at a third of the measured value, and a bulk diamond-like carbon at under a tenth. Three carbon films read 0.8 to 1.5 at room temperature, and 0.4 to 0.9 at 100 K.", "cautions": ["Some of these results are doubtful; see the notes after them."], "at_300_k_w_per_m_k": 1.62, "along_x_y_and_z_at_300_k_w_per_m_k": [1.36, 1.58, 1.92], "by_temperature_w_per_m_k": {"100 K": 0.458, "150 K": 0.813, "200 K": 1.13, "250 K": 1.4, "300 K": 1.62, "400 K": 1.92, "500 K": 2.11, "600 K": 2.24}, "notes_on_the_results": {"cautions": ["In this cell, halving or doubling the Gaussian changes the value at 100 K by 23%."]}}, "run_times": ["r²SCAN+rVV10 relaxation, perturbation theory and Allen–Feldman sums in our DFT code (111 atoms): 461 s on 16 vCPUs (AMD EPYC)."]}